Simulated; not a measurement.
{"formula": "KLiSr2I6", "space_group": "R3", "property": "orbital make-up of the electronic states", "method": {"name": "r²SCAN+rVV10, with Löwdin's projections of the states", "program": "our DFT code", "known_error": "In our tests on 61 crystals, our DFT code and VASP agreed within 0.05 eV on a centre and 1 point on a share nine times in ten, but another choice of orbitals often changes a share by 10 to 60% of itself, and typically moves a centre by 0.1 eV, or by 0.3 for an early metal's d and 0.7 for a metal's p."}, "notes": ["Our DFT code projects the states on free atoms' orbitals, made orthogonal by Löwdin's method, and our own script averages over energy, so counts and shares are approximate.", "A shell's centre is the mean energy of the middle 80% of its filled states, over all its element's atoms, and its marks are the means around their 10% and 90% points. Its count includes its share of the bonds, so a formally empty shell has one too.", "Energies are from the valence-band top, and states are counted down to −17 eV. A shell may have gaps between its marks, so its centre is a mean and needn't be a level. Weight in a distant band can pull a mark far out, and the centre too.", "The shares of the highest filled and the lowest empty state are means over any states that are degenerate with them. Those within 0.3 eV can differ, since a flatter band nearby can outweigh that state.", "The rest of the states lies in shells that aren't named, such as most elements' outer s, or in no orbital, as between the atoms. At the lowest empty state it is so large that the named shells are a poor description. Most metals' empty p shells aren't projected on, so their neighbours' counts and shares take in part of that weight.", "The empty d shell of Sr is projected on for the shares, and not for the counts.", "The d shell of Sr is wide enough to take in part of the neighbours' states, so its weight in the filled states can be too high.", "These states are calculated without spin–orbit coupling, which would split I 5p.", "The remaining notes are on the crystal's structure and ground state.", "The gap of a halide in r²SCAN+rVV10 is typically 25 to 35% too narrow, by our tests.", "With spin–orbit coupling a gap in r²SCAN+rVV10 is usually too narrow, so it needn't be nearer the real one than the gap without."], "values": {"filled_shells": {"K 3p": {"electrons_per_atom": 6.0, "centre_eV": -12.4, "lower_mark_eV": -12.4, "upper_mark_eV": -12.2}, "I 5p": {"electrons_per_atom": 5.7, "centre_eV": -0.92, "lower_mark_eV": -1.9, "upper_mark_eV": -0.2}}, "shares_within_0.3_eV_of_the_valence_band_top_percent": {"I 5p": 97, "Sr 4d": 2, "the rest": 1}, "shares_within_0.3_eV_of_the_conduction_band_bottom_percent": {"Sr 4d": 68, "I 5p": 3, "the rest": 29}, "shares_of_the_highest_filled_state_percent": {"I 5p": 98, "Sr 4d": 1, "the rest": 1}, "shares_of_the_lowest_empty_state_percent": {"I 5p": 1, "Sr 4d": 1, "the rest": 98}}, "structure": {"cell": {"a": 8.133, "c": 22.163}, "sites": [["K", "3a", 0, 0, 0], ["Li", "3a", 0, 0, 0.4893], ["Sr", "3a", 0, 0, 0.3006], ["Sr", "3a", 0, 0, 0.8092], ["I", "9b", 0.0072, 0.3567, 0.2303], ["I", "9b", 0.0148, 0.7134, 0.4034]], "relaxed_in": "r²SCAN+rVV10", "starting_structure": "a calculated one from the Alexandria database"}, "ground_state": {"method": "r²SCAN+rVV10", "program": "our DFT code", "energy_above_hull_meV_per_atom": 51, "magnetic_order": "none"}, "notes_on_the_results": {"notes": ["The highest energy at which K 3p holds most of the states is −12.37 eV, and the next band begins 1.00 eV above that."]}, "run_times": {"this_property": ["Our DFT code, r²SCAN+rVV10 single point with density of states, 2 runs (10 atoms, 4×4×4 k-mesh, 9×9×9 k-mesh for the density of states): 65 to 69 s each on 16 vCPUs (Intel Xeon).", "Of these, the runs added for the analysis of the shells (methods run: r²SCAN+rVV10) used 18 vCPU-minutes.", "Of these, the runs added for the analysis of the band edges (methods run: r²SCAN+rVV10) used 17 vCPU-minutes.", "A calculation may also rest on runs that weren't added for it."]}}